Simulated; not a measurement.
{"material": "Ti₃Ga on H-terminated diamond(110)", "family": "contacts to diamond", "design": {"semiconductor": "diamond", "face": "(110)", "contact": "Ti3Ga", "termination": "H"}, "name": "Ti₃Ga on H-terminated diamond(110)", "semiconductor": "diamond", "semiconductor_face": "(110)", "contact": "Ti3Ga", "contact_structure": "relaxed from COD 1523233", "contact_space_group": "P6_3/mmc", "spin": "none, so any magnetic order is left out", "terminating_element": "H", "segregated_element": null, "method": "Periodic cells of alternating semiconductor and contact, each with two interfaces and its own orientation of the contact, which takes the strain. The learned potential PET-MAD chose each cell's endings and arrangement. Our DFT code then relaxed all but the semiconductor's middle in r²SCAN (PAW, 480 eV). A barrier joins r²SCAN's Fermi level to the bulk's HSE06 band edges through the electrostatic potential in that middle, with spin–orbit coupling in the valence edge. It and the interface energy are means of the cell's two interfaces. The interface energy is against the bulk semiconductor and the strained contact, whose strain energy is the learned potential's, at the chemical potentials given, which are in the middle of any range that is left free, and against the pure element for any added atoms. That with no reservoir has each cell at the potentials that favour it least, of those that the two crystals allow. A relaxation has settled once its forces are under 0.12 eV/Å and the next step promises under 0.03 eV, or once they are under 0.35 eV/Å and two steps have gained under 0.03 eV.", "check_against_measurements": {"summary": "This method failed its comparison with measurements on such contacts. Against published hole barriers of 38 contacts on bare or terminated diamond, it was 0.62 eV off (root mean square), and 0.31 eV too high on average. The difference between two contacts or terminations was 0.66 eV off, which ties with the 0.67 eV of predicting none. Compounds and interface energies are unchecked. That comparison came before terminated faces were made to keep their order, and a rerun of most of those cases was no better. The calculated gap is 5.30 eV, against a measured 5.47 (as quoted by Baumann and Nemanich, Journal of Applied Physics 83, 2072, 1998). So these values are this method's, and aren't known to be a real contact's.", "properties": {}}, "notes": ["with one cell, the barrier is that of the arrangement found, and another search could give a different one", "every interface is clean and at 0 K; the search lets the outer 3 to 4 Å of each crystal mix, which for a reactive metal can take up most or all of the contact, as that may be only 11 Å thick", "the search is short and can miss the lowest arrangement, and the barriers have no image lowering or band bending", "the k-mesh is shifted to leave out the zone's centre, so states at a band's very edge aren't sampled; a negative barrier means that the Fermi level lies in the band, and its size is rough", "VASP supplied the band edges' small steps from the k-mesh to the true extrema, and the spin–orbit shift", "each face has one terminating atom for each of its outer atoms, and the search favoured arrangements that keep that layer on it under the contact"], "caution": "Some of these results are doubtful; see the notes after them.", "electron_barrier_eV": 4.89, "hole_barrier_eV": 0.4, "hse06_band_gap_eV": 5.3, "interface_energy_J_per_m2": 1.16, "interface_energy_with_no_reservoir_J_per_m2": 1.3, "values_are": "means over the cells", "cells_without_a_result": 0, "barrier_standard_error_eV": 0.14, "barrier_standard_error_is": "from the 0.14 eV by which such a contact's cells usually scatter", "chemical_potentials_against_the_elements_eV": {"C": 0.0, "Ti": -0.24, "Ga": -0.72}, "cells": [{"contact_face": "(11-21)", "contact_strains_percent": [6.2, -5.2], "area_angstrom2": 53.8, "formula": "C156H24Ga12Ti32", "electron_barrier_eV": 4.89, "hole_barrier_eV": 0.4, "interface_energy_J_per_m2": 1.16, "k_mesh": [4, 4, 1], "largest_force_eV_per_angstrom": 0.166, "relaxation_settled": true, "thickest_mixed_layer_angstrom": 0.0, "contact_atoms": 44, "contact_atoms_over_3.6_angstrom_from_the_semiconductors": 42, "structure_from_the_learned_potential": {"lattice_angstrom": [[0.0, 7.121, 0.0], [-7.553, 0.0, 0.0], [-1.498, 0.081, 34.956]], "species": ["Ti", "Ti", "Ga", "Ti", "Ga", "Ti", "Ti", "Ti", "Ti", "Ga", "H", "H", "H", "H", "H", "H", "H", "H", "H", "H", "H", "H", "C", "C", "C", "C", "C", "C", "C", "C", "C", "C", "C", "C", "C", "C", "C", "C", "C", "C", "C", "C", "C", "C", "C", "C", "C", "C", "C", "C", "C", "C", "C", "C", "C", "C", "C", "C", "C", "C", "C", "C", "C", "C", "C", "C", "C", "C", "C", "C", "C", "C", "C", "C", "C", "C", "C", "C", "C", "C", "C", "C", "C", "C", "C", "C", "C", "C", "C", "C", "C", "C", "C", "C", "C", "C", "C", "C", "C", "C", "C", "C", "C", "C", "C", "C", "C", "C", "C", "C", "C", "C", "C", "C", "C", "C", "C", "C", "C", "C", "C", "C", "C", "C", "C", "C", "C", "C", "C", "C", "C", "C", "C", "C", "C", "C", "C", "C", "C", "C", "C", "C", "C", "C", "C", "C", "C", "C", "C", "C", "C", "C", "C", "C", "C", "C", "C", "C", "C", "C", "C", "C", "C", "C", "C", "C", "C", "C", "C", "C", "C", "C", "C", "C", "C", "C", "C", "C", "H", "H", "H", "H", "H", "H", "H", "H", "H", "H", "H", "H", "Ga", "Ti", "Ti", "Ti", "Ti", "Ga", "Ti", "Ga", "Ti", "Ti", "Ti", "Ti", "Ga", "Ti", "Ti", "Ga", "Ti", "Ti", "Ti", "Ti", "Ga", "Ti", "Ti", "Ga", "Ti", "Ti", "Ti", "Ti", "Ga", "Ti", "Ti", "Ga", "Ti", "Ti"], "cartesian_positions_angstrom": [[-0.095, 4.137, -12.77], [-6.408, 1.586, -12.795], [-3.948, 0.479, -12.615], [-2.902, 5.033, -12.615], [-5.243, 3.812, -11.568], [-1.446, 0.174, -11.56], [-6.451, 6.286, -11.366], [-2.75, 2.7, -11.272], [0.012, 2.384, -10.644], [-1.19, 4.854, -10.461], [-3.768, 4.757, -7.812], [-5.027, 3.246, -7.82], [-7.553, 6.794, -7.814], [-6.295, 4.767, -7.81], [-5.022, 6.818, -7.805], [-2.514, 3.249, -7.809], [-2.514, 6.792, -7.817], [-6.287, 1.208, -7.814], [-1.26, 1.197, -7.811], [-1.268, 4.77, -7.808], [-0.008, 3.252, -7.808], [-3.764, 1.203, -7.813], [-5.031, 2.654, -6.9], [-6.288, 1.801, -6.892], [-6.294, 5.362, -6.892], [-3.773, 5.356, -6.897], [-5.032, 6.211, -6.896], [-7.556, 6.21, -6.891], [0.003, 2.646, -6.889], [-2.515, 2.651, -6.893], [-1.257, 1.796, -6.895], [-3.774, 1.8, -6.896], [-2.518, 6.209, -6.893], [-1.261, 5.36, -6.887], [-6.293, 4.448, -5.665], [-5.034, 3.564, -5.669], [-6.294, 0.884, -5.664], [0.001, 0.0, -5.664], [-5.033, 0.002, -5.668], [0.005, 3.563, -5.663], [-3.773, 4.445, -5.668], [-1.257, 0.886, -5.664], [-2.512, 3.565, -5.664], [-3.773, 0.885, -5.667], [-2.514, 0.002, -5.668], [-1.253, 4.448, -5.664], [-6.291, 5.342, -4.406], [-6.293, 1.781, -4.408], [-5.033, 6.231, -4.406], [-5.035, 2.672, -4.407], [-1.258, 1.779, -4.405], [0.004, 6.23, -4.405], [0.0, 2.67, -4.404], [-3.776, 1.78, -4.409], [-3.776, 5.34, -4.408], [-1.255, 5.341, -4.404], [-2.517, 2.67, -4.406], [-2.516, 6.229, -4.41], [0.0, 0.0, -3.147], [-1.259, 4.451, -3.147], [0.0, 3.561, -3.147], [-1.259, 0.89, -3.147], [-5.036, 0.0, -3.147], [-6.294, 4.451, -3.147], [-5.036, 3.561, -3.147], [-6.294, 0.89, -3.147], [-2.518, 0.0, -3.147], [-3.777, 4.451, -3.147], [-2.518, 3.561, -3.147], [-3.777, 0.89, -3.147], [-6.294, 1.78, -1.888], [0.0, 6.231, -1.888], [-6.294, 5.341, -1.888], [0.0, 2.67, -1.888], [-3.777, 1.78, -1.888], [-5.036, 6.231, -1.888], [-3.777, 5.341, -1.888], [-5.036, 2.67, -1.888], [-1.259, 1.78, -1.888], [-2.518, 6.231, -1.888], [-1.259, 5.341, -1.888], [-2.518, 2.67, -1.888], [-5.036, 3.561, -0.629], [-6.294, 0.89, -0.629], [-5.036, 0.0, -0.629], [-6.294, 4.451, -0.629], [-2.518, 3.561, -0.629], [-3.777, 0.89, -0.629], [-2.518, 0.0, -0.629], [-3.777, 4.451, -0.629], [0.0, 3.561, -0.629], [-1.259, 0.89, -0.629], [0.0, 0.0, -0.629], [-1.259, 4.451, -0.629], [-3.777, 5.341, 0.629], [-5.036, 2.67, 0.629], [-3.777, 1.78, 0.629], [-5.036, 6.231, 0.629], [-1.259, 5.341, 0.629], [-2.518, 2.67, 0.629], [-1.259, 1.78, 0.629], [-2.518, 6.231, 0.629], [-6.294, 5.341, 0.629], [-7.553, 2.67, 0.629], [-6.294, 1.78, 0.629], [-7.553, 6.231, 0.629], [-2.518, 0.0, 1.888], [-3.777, 4.451, 1.888], [-2.518, 3.561, 1.888], [-3.777, 0.89, 1.888], [0.0, 0.0, 1.888], [-1.259, 4.451, 1.888], [0.0, 3.561, 1.888], [-1.259, 0.89, 1.888], [-5.036, 0.0, 1.888], [-6.294, 4.451, 1.888], [-5.036, 3.561, 1.888], [-6.294, 0.89, 1.888], [-1.259, 1.78, 3.147], [-2.518, 6.231, 3.147], [-1.259, 5.341, 3.147], [-2.518, 2.67, 3.147], [-6.294, 1.78, 3.147], [-7.553, 6.231, 3.147], [-6.294, 5.341, 3.147], [-7.553, 2.67, 3.147], [-3.777, 1.78, 3.147], [-5.036, 6.231, 3.147], [-3.777, 5.341, 3.147], [-5.036, 2.67, 3.147], [-7.554, 0.001, 4.406], [-5.036, 0.003, 4.404], [-6.296, 0.888, 4.405], [-2.516, 0.002, 4.404], [-3.776, 0.887, 4.404], [-3.775, 4.449, 4.403], [-1.258, 0.89, 4.406], [-1.259, 4.448, 4.408], [-6.29, 4.448, 4.405], [-2.517, 3.561, 4.406], [-7.551, 3.562, 4.406], [-5.032, 3.561, 4.405], [-5.033, 6.23, 5.659], [-7.551, 6.234, 5.664], [-6.295, 1.779, 5.662], [-2.514, 2.67, 5.662], [-3.772, 1.78, 5.659], [-2.513, 6.23, 5.659], [-6.294, 5.342, 5.66], [-3.773, 5.342, 5.659], [-1.254, 5.34, 5.666], [-1.255, 1.781, 5.662], [-5.034, 2.666, 5.658], [-7.551, 2.671, 5.664], [-5.029, 0.004, 6.916], [-1.257, 4.447, 6.925], [-2.518, 3.564, 6.922], [-6.289, 0.886, 6.919], [-3.771, 0.889, 6.918], [-6.29, 4.448, 6.918], [-5.032, 3.562, 6.914], [-2.514, 7.123, 6.918], [-7.549, 3.565, 6.922], [-1.255, 0.887, 6.92], [-3.776, 4.449, 6.915], [-7.549, 0.005, 6.921], [-5.033, 2.646, 8.136], [-6.292, 5.362, 8.147], [-2.508, 6.213, 8.148], [-3.769, 1.802, 8.147], [-5.031, 6.209, 8.142], [-2.507, 2.652, 8.151], [-7.552, 6.216, 8.155], [-6.293, 1.8, 8.145], [-3.769, 5.362, 8.144], [-1.251, 1.796, 8.152], [-1.253, 5.356, 8.159], [-7.55, 2.655, 8.153], [-5.035, 3.23, 9.06], [-2.508, 6.807, 9.066], [-6.279, 4.754, 9.064], [-2.512, 3.242, 9.07], [-5.028, 6.804, 9.06], [-7.552, 6.82, 9.069], [-1.251, 1.2, 9.068], [-3.773, 1.216, 9.07], [-6.291, 1.213, 9.067], [-3.77, 4.761, 9.058], [-1.252, 4.766, 9.081], [-7.553, 3.25, 9.071], [-5.074, 3.145, 11.69], [-6.28, 5.599, 11.878], [-3.507, 5.319, 12.51], [-7.35, 1.722, 12.597], [-4.831, 0.7, 12.792], [-1.037, 4.188, 12.795], [-3.396, 2.976, 13.858], [-2.332, 0.418, 13.862], [-7.428, 6.424, 14.026], [-6.195, 3.873, 14.014], [-0.92, 2.565, 15.008], [-4.768, 6.025, 14.92], [-6.004, 1.412, 15.103], [-2.123, 5.129, 15.153], [-3.501, 1.199, 16.196], [-7.168, 4.887, 16.344], [-0.849, 0.239, 16.423], [-4.656, 3.715, 16.406], [-5.746, -0.05, 17.406], [-2.076, 3.393, 17.424], [-3.292, 5.915, 17.495], [-6.962, 2.459, 17.498], [-0.817, 5.636, 18.694], [-4.481, 2.178, 18.698], [-5.7, 4.697, 18.769], [-2.028, 1.02, 18.787], [-3.122, 4.377, 19.79], [-6.92, 0.731, 19.766], [-0.608, 3.208, 19.851], [-4.275, 6.893, 19.999], [-5.653, 2.963, 21.039], [-1.769, 6.676, 21.089], [-3.009, 2.056, 21.269], [-6.859, 5.528, 21.184]]}, "structure_relaxed_in_r2scan": {"lattice_angstrom": [[0.0, 7.121, 0.0], [-7.553, 0.0, 0.0], [-1.499, 0.068, 34.732]], "species": ["Ti", "Ti", "Ga", "Ti", "Ga", "Ti", "Ti", "Ti", "Ti", "Ga", "H", "H", "H", "H", "H", "H", "H", "H", "H", "H", "H", "H", "C", "C", "C", "C", "C", "C", "C", "C", "C", "C", "C", "C", "C", "C", "C", "C", "C", "C", "C", "C", "C", "C", "C", "C", "C", "C", "C", "C", "C", "C", "C", "C", "C", "C", "C", "C", "C", "C", "C", "C", "C", "C", "C", "C", "C", "C", "C", "C", "C", "C", "C", "C", "C", "C", "C", "C", "C", "C", "C", "C", "C", "C", "C", "C", "C", "C", "C", "C", "C", "C", "C", "C", "C", "C", "C", "C", "C", "C", "C", "C", "C", "C", "C", "C", "C", "C", "C", "C", "C", "C", "C", "C", "C", "C", "C", "C", "C", "C", "C", "C", "C", "C", "C", "C", "C", "C", "C", "C", "C", "C", "C", "C", "C", "C", "C", "C", "C", "C", "C", "C", "C", "C", "C", "C", "C", "C", "C", "C", "C", "C", "C", "C", "C", "C", "C", "C", "C", "C", "C", "C", "C", "C", "C", "C", "C", "C", "C", "C", "C", "C", "C", "C", "C", "C", "C", "C", "H", "H", "H", "H", "H", "H", "H", "H", "H", "H", "H", "H", "Ga", "Ti", "Ti", "Ti", "Ti", "Ga", "Ti", "Ga", "Ti", "Ti", "Ti", "Ti", "Ga", "Ti", "Ti", "Ga", "Ti", "Ti", "Ti", "Ti", "Ga", "Ti", "Ti", "Ga", "Ti", "Ti", "Ti", "Ti", "Ga", "Ti", "Ti", "Ga", "Ti", "Ti"], "cartesian_positions_angstrom": [[-0.111, 4.203, -12.642], [-6.377, 1.669, -12.62], [-3.998, 0.441, -12.452], [-2.947, 5.0, -12.39], [-5.32, 3.858, -11.332], [-1.512, 0.178, -11.38], [-6.438, 6.319, -11.203], [-2.9, 2.63, -11.135], [-0.168, 2.375, -10.614], [-1.258, 4.871, -10.322], [-3.768, 4.768, -7.82], [-5.032, 3.251, -7.82], [-7.556, 6.794, -7.827], [-6.3, 4.768, -7.822], [-5.021, 6.806, -7.82], [-2.516, 3.252, -7.818], [-2.51, 6.794, -7.822], [-6.284, 1.208, -7.821], [-1.262, 1.211, -7.825], [-1.259, 4.77, -7.815], [0.001, 3.252, -7.818], [-3.771, 1.203, -7.817], [-5.031, 2.656, -6.904], [-6.289, 1.801, -6.902], [-6.296, 5.359, -6.903], [-3.774, 5.357, -6.902], [-5.034, 6.21, -6.905], [-7.555, 6.212, -6.902], [0.003, 2.649, -6.899], [-2.514, 2.656, -6.9], [-1.258, 1.801, -6.902], [-3.773, 1.801, -6.902], [-2.517, 6.211, -6.898], [-1.259, 5.361, -6.892], [-6.294, 4.448, -5.672], [-5.034, 3.565, -5.67], [-6.292, 0.886, -5.671], [-0.001, 0.003, -5.671], [-5.033, 0.0, -5.672], [0.001, 3.564, -5.669], [-3.774, 4.45, -5.666], [-1.259, 0.89, -5.671], [-2.515, 3.565, -5.669], [-3.774, 0.886, -5.673], [-2.516, 0.003, -5.668], [-1.256, 4.449, -5.666], [-6.293, 5.34, -4.408], [-6.295, 1.779, -4.406], [-5.034, 6.232, -4.404], [-5.035, 2.671, -4.407], [-1.257, 1.781, -4.405], [0.0, 6.231, -4.406], [0.001, 2.673, -4.406], [-3.777, 1.777, -4.407], [-3.776, 5.341, -4.404], [-1.261, 5.342, -4.404], [-2.52, 2.671, -4.406], [-2.52, 6.232, -4.406], [0.0, 0.0, -3.147], [-1.259, 4.451, -3.147], [0.0, 3.561, -3.147], [-1.259, 0.89, -3.147], [-5.036, 0.0, -3.147], [-6.294, 4.451, -3.147], [-5.036, 3.561, -3.147], [-6.294, 0.89, -3.147], [-2.518, 0.0, -3.147], [-3.777, 4.451, -3.147], [-2.518, 3.561, -3.147], [-3.777, 0.89, -3.147], [-6.294, 1.78, -1.888], [0.0, 6.231, -1.888], [-6.294, 5.341, -1.888], [0.0, 2.67, -1.888], [-3.777, 1.78, -1.888], [-5.036, 6.231, -1.888], [-3.777, 5.341, -1.888], [-5.036, 2.67, -1.888], [-1.259, 1.78, -1.888], [-2.518, 6.231, -1.888], [-1.259, 5.341, -1.888], [-2.518, 2.67, -1.888], [-5.036, 3.561, -0.629], [-6.294, 0.89, -0.629], [-5.036, 0.0, -0.629], [-6.294, 4.451, -0.629], [-2.518, 3.561, -0.629], [-3.777, 0.89, -0.629], [-2.518, 0.0, -0.629], [-3.777, 4.451, -0.629], [0.0, 3.561, -0.629], [-1.259, 0.89, -0.629], [0.0, 0.0, -0.629], [-1.259, 4.451, -0.629], [-3.777, 5.341, 0.629], [-5.036, 2.67, 0.629], [-3.777, 1.78, 0.629], [-5.036, 6.231, 0.629], [-1.259, 5.341, 0.629], [-2.518, 2.67, 0.629], [-1.259, 1.78, 0.629], [-2.518, 6.231, 0.629], [-6.294, 5.341, 0.629], [-7.553, 2.67, 0.629], [-6.294, 1.78, 0.629], [-7.553, 6.231, 0.629], [-2.518, 0.0, 1.888], [-3.777, 4.451, 1.888], [-2.518, 3.561, 1.888], [-3.777, 0.89, 1.888], [0.0, 0.0, 1.888], [-1.259, 4.451, 1.888], [0.0, 3.561, 1.888], [-1.259, 0.89, 1.888], [-5.036, 0.0, 1.888], [-6.294, 4.451, 1.888], [-5.036, 3.561, 1.888], [-6.294, 0.89, 1.888], [-1.259, 1.78, 3.147], [-2.518, 6.231, 3.147], [-1.259, 5.341, 3.147], [-2.518, 2.67, 3.147], [-6.294, 1.78, 3.147], [-7.553, 6.231, 3.147], [-6.294, 5.341, 3.147], [-7.553, 2.67, 3.147], [-3.777, 1.78, 3.147], [-5.036, 6.231, 3.147], [-3.777, 5.341, 3.147], [-5.036, 2.67, 3.147], [-7.552, 0.0, 4.406], [-5.034, -0.001, 4.407], [-6.292, 0.89, 4.405], [-2.517, -0.001, 4.406], [-3.775, 0.89, 4.404], [-3.774, 4.449, 4.403], [-1.258, 0.889, 4.407], [-1.257, 4.451, 4.408], [-6.292, 4.45, 4.406], [-2.515, 3.56, 4.405], [-7.551, 3.56, 4.408], [-5.034, 3.56, 4.405], [-5.032, 6.23, 5.664], [-7.549, 6.23, 5.663], [-6.291, 1.78, 5.663], [-2.514, 2.669, 5.662], [-3.775, 1.779, 5.664], [-2.514, 6.229, 5.663], [-6.292, 5.34, 5.664], [-3.774, 5.338, 5.662], [-1.254, 5.342, 5.664], [-1.254, 1.782, 5.664], [-5.033, 2.672, 5.662], [-7.549, 2.671, 5.667], [-5.031, 0.003, 6.926], [-1.254, 4.448, 6.923], [-2.513, 3.564, 6.924], [-6.29, 0.884, 6.924], [-3.771, 0.884, 6.926], [-6.292, 4.446, 6.927], [-5.032, 3.565, 6.925], [-2.512, 7.123, 6.928], [-7.55, 3.565, 6.926], [-1.255, 0.886, 6.926], [-3.771, 4.446, 6.925], [-7.549, 0.004, 6.925], [-5.031, 2.649, 8.148], [-6.287, 5.36, 8.156], [-2.514, 6.209, 8.158], [-3.773, 1.796, 8.157], [-5.031, 6.214, 8.156], [-2.515, 2.652, 8.155], [-7.548, 6.21, 8.156], [-6.288, 1.796, 8.152], [-3.775, 5.358, 8.155], [-1.253, 1.802, 8.155], [-1.255, 5.357, 8.155], [-7.545, 2.653, 8.156], [-5.035, 3.244, 9.067], [-2.518, 6.806, 9.074], [-6.275, 4.754, 9.071], [-2.521, 3.243, 9.072], [-5.025, 6.805, 9.079], [-7.546, 6.811, 9.071], [-1.257, 1.207, 9.072], [-3.78, 1.207, 9.077], [-6.28, 1.207, 9.073], [-3.773, 4.759, 9.07], [-1.251, 4.769, 9.074], [-7.55, 3.244, 9.074], [-5.048, 3.149, 11.665], [-6.132, 5.647, 11.961], [-3.4, 5.395, 12.483], [-7.416, 1.704, 12.551], [-4.79, 0.722, 12.727], [-0.981, 4.166, 12.682], [-3.356, 3.024, 13.738], [-2.303, 0.462, 13.802], [-7.474, 6.355, 13.969], [-6.19, 3.821, 13.992], [-0.916, 2.59, 14.965], [-4.825, 6.001, 14.886], [-6.031, 1.362, 15.037], [-2.135, 5.142, 15.099], [-3.523, 1.215, 16.116], [-7.166, 4.894, 16.29], [-0.834, 0.24, 16.403], [-4.633, 3.698, 16.365], [-5.746, -0.043, 17.372], [-2.033, 3.431, 17.378], [-3.311, 5.916, 17.425], [-6.938, 2.454, 17.417], [-0.859, 5.637, 18.666], [-4.487, 2.175, 18.659], [-5.764, 4.662, 18.706], [-2.051, 1.015, 18.712], [-3.165, 4.392, 19.719], [-6.965, 0.729, 19.681], [-0.632, 3.198, 19.793], [-4.274, 6.876, 19.969], [-5.664, 2.949, 20.984], [-1.766, 6.73, 21.045], [-2.973, 2.09, 21.198], [-6.884, 5.501, 21.117]]}}], "notes_on_the_results": {"notes": ["at hole barriers under 0.59 eV the Fermi level is inside r²SCAN's own valence band, whose holes may hold the barrier up", "the search could add or remove atoms at the chemical potentials given, as if from a reservoir, and the interface energy includes what that gained; had the two crystals been their only source, with pure elements left over, the same cells would give 1.30 J/m², or less if those elements reacted in turn"]}, "run_times": ["structure search with the learned potential PET-MAD (224 atoms): 1,088 s on 16 vCPUs (Intel Xeon).", "r²SCAN relaxation in our DFT code (224 atoms): 310 s on 16 vCPUs (AMD EPYC).", "r²SCAN single point in our DFT code (224 atoms): 963 s on 16 vCPUs (Intel Xeon)."]}